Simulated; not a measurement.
{"formula": "Na3LaY2Se6", "space_group": "C2/m", "property": "orbital make-up of the electronic states", "method": {"name": "r²SCAN+rVV10, with Löwdin's projections of the states", "program": "our DFT code", "known_error": "In our tests on 61 crystals, our DFT code and VASP agreed within 0.05 eV on a centre and 1 point on a share nine times in ten, but another choice of orbitals often changes a share by 10 to 60% of itself, and typically moves a centre by 0.1 eV, or by 0.3 for an early metal's d and 0.7 for a metal's p."}, "notes": ["Our DFT code projects the states on free atoms' orbitals, made orthogonal by Löwdin's method, and our own script averages over energy, so counts and shares are approximate.", "A shell's centre is the mean energy of the middle 80% of its filled states, over all its element's atoms, and its marks are the means around their 10% and 90% points. Its count includes its share of the bonds, so a formally empty shell has one too.", "The shares of the highest filled and the lowest empty state are means over any states that are degenerate with them. Those within 0.3 eV can differ, since a flatter band nearby can outweigh that state.", "The rest of the states lies in shells that aren't named, such as most elements' outer s, or in no orbital, as between the atoms. Most metals' empty p shells aren't projected on, so their neighbours' counts and shares take in part of that weight.", "The d shells of La and Y are wide enough to take in part of the neighbours' states, so their weight in the filled states can be too high.", "The f shell of La is empty in the free atom, so its count is mixed in from other states, and its weight in the filled states depends much on the projection.", "These states are calculated without spin–orbit coupling, which would split Se 4p.", "The remaining notes are on the crystal's structure and ground state.", "The gap in r²SCAN+rVV10 is typically 20 to 30% too narrow, by our tests."], "values": {"filled_shells": {"La 5d": {"electrons_per_atom": 1.8, "centre_eV": null, "lower_mark_eV": null, "upper_mark_eV": -1.0}, "La 4f": {"electrons_per_atom": 0.2, "centre_eV": -0.88, "lower_mark_eV": -3.7, "upper_mark_eV": -0.2}, "Y 4d": {"electrons_per_atom": 1.8, "centre_eV": null, "lower_mark_eV": null, "upper_mark_eV": -1.0}, "Se 4p": {"electrons_per_atom": 4.9, "centre_eV": -1.46, "lower_mark_eV": -2.6, "upper_mark_eV": -0.5}}, "shares_within_0.3_eV_of_the_valence_band_top_percent": {"Se 4p": 93, "La 4f": 2, "Y 4d": 1, "La 5d": 1, "the rest": 2}, "shares_within_0.3_eV_of_the_conduction_band_bottom_percent": {"Y 4d": 51, "La 5d": 29, "Se 4p": 9, "La 4f": 1, "the rest": 10}, "shares_of_the_highest_filled_state_percent": {"Se 4p": 95, "La 4f": 3, "the rest": 1}, "shares_of_the_lowest_empty_state_percent": {"Y 4d": 53, "La 5d": 30, "Se 4p": 7, "the rest": 10}}, "structure": {"cell": {"a": 7.263, "b": 12.58, "c": 7.279, "beta": 109.47}, "sites": [["Na", "2a", 0, 0, 0], ["Na", "4g", 0, 0.3349, 0], ["La", "2d", 0, 0.5, 0.5], ["Y", "4h", 0, 0.1669, 0.5], ["Se", "4i", 0.2337, 0, 0.7366], ["Se", "8j", 0.2514, 0.3274, 0.7357]], "relaxed_in": "r²SCAN+rVV10", "starting_structure": "a calculated one from the Alexandria database"}, "ground_state": {"method": "r²SCAN+rVV10", "program": "our DFT code", "energy_above_hull_meV_per_atom": 6, "magnetic_order": "none"}, "notes_on_the_results": {"notes": ["Part of La 5d lies far down, among the s bands, which pull its lower mark down to −10.5 eV, and can pull its centre too, which comes out at −2.61 eV, so neither is given as a value.", "Part of Y 4d lies far down, among the s bands, which pull its lower mark down to −10.4 eV, and can pull its centre too, which comes out at −2.52 eV, so neither is given as a value.", "Energies are from the valence-band top, and states are counted down to −12 eV, or −17 for La 5d, Y 4d and Se 4p. A shell may have gaps between its marks, so its centre is a mean and needn't be a level. Weight in a distant band can pull a mark far out, and the centre too."]}, "run_times": {"this_property": ["Our DFT code, r²SCAN+rVV10 single point with density of states (12 atoms, 4×4×4 k-mesh, 648-point k-mesh for the density of states): 18 s on 16 vCPUs (AMD EPYC)."]}}